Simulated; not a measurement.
{"formula": "Cs2TlInF6", "space_group": "Fm-3m", "property": "spin–orbit splittings at the band edges", "method": {"name": "r²SCAN with spin–orbit coupling", "program": "dft", "known_error": "In our tests on 11 semiconductors with no atom heavier than tellurium, r²SCAN's split-off energies were typically 5% under the measured ones (in Carrier and Wei, arXiv:cond-mat/0403409), while its gaps are usually too narrow, and its spin splittings have had only one test against measurement (Sakano et al., arXiv:1205.3005)."}, "notes": ["The bands, and so the gap, were made self-consistent with spin–orbit coupling, with no atom moved.", "The crystal has an inversion, which with time reversal keeps every level twofold, so no band's spins are split.", "The remaining notes are on the crystal's structure and ground state.", "Without spin–orbit coupling, the gap in r²SCAN of a halide of Tl or Pb is typically about 10% too narrow.", "With spin–orbit coupling a gap in r²SCAN is usually too narrow, so it needn't be nearer the real one than the gap without."], "structure": {"cell": {"a": 9.457}, "sites": [["Cs", "8c", 0.25, 0.25, 0.25], ["Tl", "4a", 0, 0, 0], ["In", "4b", 0.5, 0.5, 0.5], ["F", "24e", 0.28, 0, 0]], "relaxed_in": "r²SCAN", "starting_structure": "a calculated one from the Materials Project"}, "values": {"r²SCAN_gap_without_the_coupling_eV": 4.6, "r²SCAN_gap_with_the_coupling_eV": 4.46, "valence_top_at": "X", "conduction_bottom_at": "L", "valence_spin_splitting_meV": 0, "valence_spin_splitting_coefficient_α_eV_Å": 0, "conduction_spin_splitting_meV": 0, "conduction_spin_splitting_coefficient_α_eV_Å": 0}, "ground_state": {"method": "r²SCAN", "program": "dft", "energy_above_hull_meV_per_atom": 0, "magnetic_order": "none"}, "notes_on_the_results": {"notes": ["Without the coupling, neither edge is a threefold level that lies clear of the other bands, so no split-off energy is given."]}, "run_times": {"this_property": ["r²SCAN+SOC single point with band energies (10 atoms, 4×4×4 k-mesh, with a search for the band edges over many further k-points): 8 s on 16 vCPUs (AMD EPYC)."]}}